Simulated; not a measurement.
{"formula": "Ga3AlAs4", "space_group": "P-43m", "property": "surface energy and band edges", "of": {"face": "(1 1 1)", "terminations": ["4 As, with Ga3Al at 0.82 Å beneath it as cut", "Ga3Al, with 4 As at 0.82 Å beneath it as cut"]}, "method": {"name": "r²SCAN on a slab", "program": "dft"}, "notes": ["The cut breaks 5.4 Ga–As (2.46 Å) and 1.8 Al–As (2.45 Å) bonds per nm², for the two new faces together.", "The slab's two sides differ, so its energy and stress are their means, and any pair of numbers is in the order of the terminations.", "The slab is bare and stoichiometric. A learned potential (PET-OMat) chose its cut.", "The remaining notes are on the crystal's structure and ground state.", "The gap in r²SCAN is typically 20 to 30% too narrow, by our tests."], "caution": "Some of these results are doubtful; see the notes after them.", "structure": {"cell": {"a": 5.671}, "sites": [["Ga", "3c", 0, 0.5, 0.5], ["Al", "1a", 0, 0, 0], ["As", "4e", 0.2498, 0.2498, 0.2498]], "relaxed_in": "r²SCAN", "starting_structure": "an ordered model of a disordered alloy, made by putting other elements into a structure from the Materials Project or the Crystallography Open Database and relaxing it with the learned potential PET-OMat", "slab": {"atoms": 48, "thickness_A": 19.6, "surface_cell": {"a": 8.02, "b": 8.02, "gamma": 60.0}}}, "values": {"mean_surface_energy_J_per_m2": null, "ionisation_energy_eV": null, "electron_affinity_eV": null}, "ground_state": {"method": "r²SCAN", "program": "dft", "energy_above_hull_meV_per_atom": 3, "magnetic_order": "none"}, "notes_on_the_results": {"notes": ["As cut, the slab has an electric field inside, from a polar cut or from charge that passes between its sides, and it wasn't relaxed. Another termination of this face needn't have one. Such a field tilts a slab's levels, and makes its energy depend on its thickness. So its figures are unreliable, and none is given as a value."], "on_the_method": {"known_error": "None applies, since it gives no value."}}, "run_times": {"this_property": ["The learned potential PET-OMat, first guess at the structure, which DFT may not use (8 atoms): 8 s on 4 vCPUs (Intel Xeon).", "The learned potential PET-OMat, screening and relaxations of candidate slabs, 4 runs (at most 128 atoms): from 40 s (1 face) to 4.9 min (9 faces) on 16 vCPUs, summing to 7.0 min.", "r²SCAN single point, 7 runs (cell with vacuum): from 25 s (40 atoms, 12 k-points) to 2.9 min (64 atoms, 42 k-points) on 16 vCPUs (AMD EPYC), summing to 9.2 min.", "r²SCAN single point, 12 runs: from 8 s (8 atoms, 72 k-points) to 90 s (48 atoms, 9 k-points, cell with vacuum) on 4 vCPUs (AMD EPYC), summing to 7.0 min.", "r²SCAN relaxation in a fixed cell, 4 runs (cell with vacuum): from 8 s (24 atoms, 9 k-points, 5 steps) to 22 s (40 atoms, 6 k-points, 4 steps) on 16 vCPUs (AMD EPYC), summing to 58 s.", "r²SCAN single point with band energies, 2 runs (cell with vacuum): 25 s (32 atoms, 16 k-points, bands at 20 k-points) and 42 s (40 atoms, 12 k-points, bands at 22 k-points) on 16 vCPUs (AMD EPYC).", "r²SCAN single point with band energies, 2 runs (8 atoms, bands at 1 k-point): 6 s (54 k-points) and 7 s (5×5×5 k-mesh) on 4 vCPUs (AMD EPYC).", "HSE06 single point with band energies (8 atoms, 5×5×5 k-mesh, bands at 1 k-point): 21 s on 16 vCPUs (AMD EPYC).", "HSE06 single point, 2 runs (24 atoms, cell with vacuum): 2.4 min (9 k-points) and 5.1 min (6 k-points) on 16 vCPUs (AMD EPYC).", "Together these used 7.5 vCPU-hours.", "These runs were for 5 cuts of its faces together."]}}